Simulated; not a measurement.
{"formula": "KScI4", "space_group": "C2/c", "property": "electric field gradients and quadrupole couplings", "method": {"name": "r²SCAN+rVV10", "program": "dft", "known_error": "In our tests on 74 crystals, 83 quadrupole couplings of various elements lay typically 10% from the measured ones, and within 25% four times in five, though small ones can be far off."}, "notes": ["The gradients are for atoms at rest. Vzz is the tensor's principal value of largest size. A coupling is the size of eQVzz/h, for the isotope's tabulated quadrupole moment Q (Stone, IAEA, INDC(NDS)-0833, 2021). A site's number counts its element's sites in the structure's order.", "Spin–orbit coupling is left out, which can move the gradients at and beside I. In our tests it moved some heavy elements' by next to nothing, and Bi's in Bi₂Se₃ by over half.", "The remaining notes are on the crystal's structure and ground state.", "The gap of a halide in r²SCAN+rVV10 is typically 25 to 35% too narrow, by our tests.", "With spin–orbit coupling a gap in r²SCAN+rVV10 is usually too narrow, so it needn't be nearer the real one than the gap without."], "caution": "Some of these results are doubtful; see the notes after them.", "structure": {"cell": {"a": 10.692, "b": 16.177, "c": 7.373, "beta": 111.84}, "sites": [["K", "4e", 0, 0.2502, 0.25], ["Sc", "4e", 0, 0.9301, 0.25], ["I", "8f", 0.1627, 0.061, 0.1672], ["I", "8f", 0.1812, 0.1902, 0.7189]], "relaxed_in": "r²SCAN+rVV10", "starting_structure": "a calculated one from the Alexandria database"}, "values": {"sites": {"K": {"Vzz_1e21_V_per_m2": -1.22, "asymmetry": 0.88, "isotope": "39K", "quadrupole_coupling_size_MHz": 1.78, "highest_NQR_line_MHz": 0.998}, "Sc": {"Vzz_1e21_V_per_m2": 0.97, "asymmetry": 0.35, "isotope": "45Sc", "quadrupole_coupling_size_MHz": 5.17, "highest_NQR_line_MHz": 1.09}, "I1": {"Vzz_1e21_V_per_m2": -17.9, "asymmetry": 0.37, "Vzz_axis": "at 88° to its shortest bond (to Sc)", "isotope": "127I", "quadrupole_coupling_size_MHz": 297, "highest_NQR_line_MHz": 86.9}, "I2": {"Vzz_1e21_V_per_m2": 20.1, "asymmetry": 0.35, "Vzz_axis": "towards a neighbouring Sc", "isotope": "127I", "quadrupole_coupling_size_MHz": 334, "highest_NQR_line_MHz": 98.1}}}, "ground_state": {"method": "r²SCAN+rVV10", "program": "dft", "energy_above_hull_meV_per_atom": 61, "magnetic_order": "none"}, "notes_on_the_results": {"notes": ["By Löwdin's projections, I1's p orbital along the axis of Vzz holds 1.88 electrons, and the two across it 1.75 each on average; I2's p orbital along the axis of Vzz holds 1.74 electrons, and the two across it 1.89 each on average. These counts move charge from anions to cations, so they compare only between sites with like neighbours, and to about 0.03 electron. In our tests an imbalance of under 0.2 electron followed the gradient poorly.", "Where the asymmetry is near 1, Vzz's sign and axis say little."]}, "run_times": {"this_property": ["r²SCAN+rVV10 single point with electric field gradients (12 atoms, 75 k-points): 19 s on 16 vCPUs (Intel Xeon).", "r²SCAN+rVV10 single point (12 atoms, 75 k-points): 24 s on 16 vCPUs (Intel Xeon).", "Together these used 11 vCPU-minutes."]}}